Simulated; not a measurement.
{"guest": "Br", "face": "CoSi₂(111)", "about": "Br in place of Si, from the face inwards. That bears on whether it gathers at the face of a growing film of CoSi2, or is buried in it. The face was cut from the crystal with a = 5.35 Å, with Si outermost. ", "method": "Plane-wave PAW DFT in VASP 6.6.1, with its usual datasets at 450 eV. rev-vdW-DF2 made the structures, from the proposals of the learned potential PET-MAD. RPBE, BEEF-vdW and r²SCAN+rVV10 are single points on those, with all lengths scaled to each one's own lattice. The face is an ideal one, in a small cell with no other defect, and energies are electronic unless they say otherwise. The slab is Co16Si32, 10.7 Å thick with its lowest 12 atoms held, in a cell of 0.50 nm² by 24.3 Å. Its k-mesh is 3×3 for structures and 5×5 for energies, which are extrapolated from a Gaussian smearing of 0.2 eV, and have a dipole correction. The slab's runs have no spin, and each state was tested for a magnet from one start in rev-vdW-DF2. Against rev-vdW-DF2's, lengths are +0.7% in RPBE, +0.2% in BEEF-vdW, -0.7% in r²SCAN+rVV10. The guest is counted from HBr less ½ H2, in the gas, and the atom that it replaces from solid Si, which needn't be in equilibrium with this compound.", "search": "One Si atom was replaced in each of 4 of its planes. At each site, PET-MAD relaxed 32 starts up to 1.5 Å off the site, and DFT the lowest one or two that stayed within 2.4 Å of it and left the other atoms on theirs. Any structure in which whole planes of the film had slid was set aside, even if lower, since these values are for the unfaulted film. The guest may be lower between the atoms, on top of the face, or where a neighbour has filled the site, none of which is sought here, and nor is any barrier.", "known_errors": ["Our check against measurements, mostly quoted ones, had only lone atoms in pure metals, with no halogen and only two on a lattice site. It added the interstitials' zero-point energies. For the deepest H's energy against the enthalpy of solution in the bulk, in 14 cases (H), rev-vdW-DF2 was off by a mean 0.11 eV (24% of their mean size), and by 21% in the changes between them, which met our mark. The first figure is 42% in RPBE, 52% in BEEF-vdW and 23% in r²SCAN+rVV10. For the face's state against the deepest, beside the enthalpy of segregation, in 15 cases (C, S, Si and H), rev-vdW-DF2 was off by a mean 0.29 eV (23% of their mean size), and by 56% in the changes between them, which missed our mark. The first figure is 25% in RPBE, 25% in BEEF-vdW and 30% in r²SCAN+rVV10. Those on a lattice site were off by 0.70 eV (50%) and 0.75 eV (79%), against measurements that we had marked beforehand as weak.", "In random samples, the differences between a case's states and tops moved by a mean 0.01 eV (1% of their mean size) and at most 0.10 eV, in 174 cases, with two more k-points each way in rev-vdW-DF2. Lone atoms' formation energies then moved by a mean 0.01 eV (1% of their mean size) and at most 0.14 eV, in 171 cases. The Bader charges' grid wasn't tested.", "Our DFT code, a second code with its own datasets, differed on the energies between states and tops by a mean 0.02 eV (1% of their mean size) and at most 0.14 eV, in 122 cases, and in r²SCAN+rVV10 by a mean 0.02 eV (1% of their mean size) and at most 0.15 eV, in 122 cases. It didn't repeat the formation energies.", "On lattice sites, a larger slab moved those differences in rev-vdW-DF2 by a mean 0.11 eV (13% of their mean size) and at most 0.53 eV, in 18 cases, and the formation energies by a mean 0.09 eV (5% of their mean size) and at most 0.59 eV, in 20 cases.", "Between the atoms, a larger slab moved those differences in rev-vdW-DF2 by a mean 0.08 eV (4% of their mean size) and at most 0.37 eV, in 9 cases, and the formation energies by a mean 0.05 eV (4% of their mean size) and at most 0.20 eV, in 9 cases.", "With three times the starts, on the same potential, 1 of 119 states and 1 of 15 tops were new or over 0.05 eV lower."], "sites": [{"site_under_the_outermost_atoms_Å": 0.0, "the_guest_lies": "beside or over the vacancy, rather than in it", "formation_energy_eV": {"rev-vdW-DF2": -0.26, "RPBE": 0.22, "BEEF-vdW": -0.18, "r²SCAN+rVV10": -0.23, "range": "0.48 eV, 216% of their mean size", "signs": "differ"}, "energy_over_that_at_6.1_Å_eV": {"rev-vdW-DF2": -3.31, "RPBE": -3.49, "BEEF-vdW": -3.6, "r²SCAN+rVV10": -3.93, "range": "0.62 eV, 17% of their mean size", "signs": "agree"}, "in_rev-vdW-DF2": {"move_off_the_site_Å": 0.81, "height_over_the_clean_face's_outermost_atoms_Å": 0.81, "nearest_neighbours_Å": {"Co": [2.57, 2.57, 2.57]}, "bader_charge_e": -0.35, "largest_move_of_a_film_atom_Å": 0.09, "it_and_its_neighbours_Å": "Br 0.00 0.00 0.81; Co 0.00 -2.13 -0.63; Co 1.85 1.07 -0.63; Co -1.85 1.07 -0.63"}}, {"site_under_the_outermost_atoms_Å": 1.5, "the_guest_lies": "in the site", "formation_energy_eV": {"rev-vdW-DF2": 3.06, "RPBE": 3.78, "BEEF-vdW": 3.45, "r²SCAN+rVV10": 3.58, "range": "0.72 eV, 21% of their mean size", "signs": "agree"}, "energy_over_that_at_6.1_Å_eV": {"rev-vdW-DF2": 0.01, "RPBE": 0.07, "BEEF-vdW": 0.03, "r²SCAN+rVV10": -0.12, "range": "0.19 eV, of values near zero", "signs": "differ"}, "in_rev-vdW-DF2": {"move_off_the_site_Å": 0.1, "height_over_the_clean_face's_outermost_atoms_Å": -1.36, "nearest_neighbours_Å": {"Co": [2.35, 2.35, 2.35, 2.36], "Si": [2.79, 2.79, 2.79, 2.82, 2.82, 2.82]}, "bader_charge_e": -0.32, "largest_move_of_a_film_atom_Å": 0.24, "it_and_its_neighbours_Å": "Br 0.00 0.00 -1.36; Co -1.92 -1.11 -0.58; Co 0.00 2.22 -0.58; Co 1.92 -1.11 -0.58; Co 0.00 0.00 -3.72; Si -2.01 1.16 0.19; Si 0.00 -2.32 0.19; Si 2.01 1.16 0.19; Si 1.98 -1.14 -3.02; Si -1.98 -1.14 -3.02; Si 0.00 2.29 -3.02"}}, {"site_under_the_outermost_atoms_Å": 4.5, "the_guest_lies": "in the site", "formation_energy_eV": {"rev-vdW-DF2": 3.04, "RPBE": 3.69, "BEEF-vdW": 3.4, "r²SCAN+rVV10": 3.68, "range": "0.65 eV, 19% of their mean size", "signs": "agree"}, "energy_over_that_at_6.1_Å_eV": {"rev-vdW-DF2": -0.02, "RPBE": -0.01, "BEEF-vdW": -0.02, "r²SCAN+rVV10": -0.02, "range": "0.01 eV, of values near zero", "signs": "too near zero to tell"}, "in_rev-vdW-DF2": {"move_off_the_site_Å": 0.01, "height_over_the_clean_face's_outermost_atoms_Å": -4.53, "nearest_neighbours_Å": {"Co": [2.36, 2.41, 2.41, 2.41], "Si": [2.78, 2.78, 2.78]}, "bader_charge_e": -0.32, "largest_move_of_a_film_atom_Å": 0.27, "it_and_its_neighbours_Å": "Br 0.00 0.00 -4.53; Co 0.00 0.00 -6.88; Co 1.94 -1.12 -3.63; Co 0.00 2.24 -3.63; Co -1.94 -1.12 -3.63; Si 0.00 2.30 -6.08; Si -1.99 -1.15 -6.08; Si 1.99 -1.15 -6.08"}}, {"site_under_the_outermost_atoms_Å": 6.1, "the_guest_lies": "in the site", "formation_energy_eV": {"rev-vdW-DF2": 3.05, "RPBE": 3.71, "BEEF-vdW": 3.42, "r²SCAN+rVV10": 3.7, "range": "0.66 eV, 19% of their mean size", "signs": "agree"}, "in_rev-vdW-DF2": {"move_off_the_site_Å": 0.16, "height_over_the_clean_face's_outermost_atoms_Å": -5.93, "nearest_neighbours_Å": {"Co": [2.36, 2.42, 2.42, 2.42], "Si": [2.78, 2.78, 2.78, 2.87, 2.87, 2.87]}, "bader_charge_e": -0.31, "largest_move_of_a_film_atom_Å": 0.21, "it_and_its_neighbours_Å": "Br 0.00 0.00 -5.93; Co 0.00 0.00 -3.57; Co -1.94 1.12 -6.83; Co 1.94 1.12 -6.83; Co 0.00 -2.25 -6.83; Si 1.99 1.15 -4.37; Si -1.99 1.15 -4.37; Si 0.00 -2.30 -4.37; Si 0.00 2.26 -7.69; Si -1.96 -1.13 -7.69; Si 1.96 -1.13 -7.69"}}], "doubts": ["Some of these results are doubtful; see the notes after them."], "notes_on_the_results": {"doubts": ["The state at 1.5 Å isn't the lowest that was found. A structure with the guest over 2.4 Å from the site lies 2.11 eV lower, in rev-vdW-DF2 on the structures' mesh, and such structures weren't sought for themselves."]}, "run_times": ["rev-vdW-DF2 single points on a crystal at several volumes in VASP, 2 runs (2 to 3 atoms): 390 to 395 s each on 16 vCPUs (AMD EPYC).", "RPBE single points on a crystal at several volumes in VASP, 2 runs (2 to 3 atoms): 23 to 37 s each on 16 vCPUs (AMD EPYC).", "BEEF-vdW single points on a crystal at several volumes in VASP, 2 runs (2 to 3 atoms): 395 to 445 s each on 16 vCPUs (AMD EPYC).", "r²SCAN+rVV10 single points on a crystal at several volumes in VASP, 2 runs (2 to 3 atoms): 148 to 367 s each on 16 vCPUs (AMD EPYC).", "a search with the learned potential PET-MAD, 5 runs (48 atoms): 45 to 79 s each on 16 vCPUs (AMD EPYC).", "rev-vdW-DF2 relaxation of a slab in VASP, with the learned potential PET-MAD choosing the steps, 7 runs (48 atoms): 300 to 466 s each on 16 vCPUs (AMD EPYC, Intel Xeon).", "rev-vdW-DF2 single point on a slab in VASP, with Bader's charges by critic2, 5 runs (48 atoms): 282 to 822 s each on 16 vCPUs (AMD EPYC, Intel Xeon).", "RPBE, BEEF-vdW and r²SCAN+rVV10 single points on a slab in VASP, 5 runs (48 atoms): 1,091 to 3,110 s each on 16 vCPUs (AMD EPYC, Intel Xeon).", "rev-vdW-DF2 test for spin in VASP, 5 runs (48 atoms): 512 to 845 s each on 16 vCPUs (AMD EPYC, Intel Xeon).", "rev-vdW-DF2 relaxation of a molecule, and its single points in four functionals, in VASP, 2 runs (2 atoms): 132 to 145 s each on 16 vCPUs (AMD EPYC)."]}